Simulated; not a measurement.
{"property": "capture of carriers at a defect's level", "host": "monoclinic HfO₂", "formula": "HfO2", "space_group": "P2_1/c", "defect": "S on a site of O next to W on a site of Hf", "symbol": "S_O–W_Hf", "level": "(0/-1)", "lies_on": "site 2 of O's 2 kinds (3 Hf at a mean 2.08 Å in the crystal)", "method": "Every value is calculated by DFT, and not measured, in our plane-wave PAW DFT code. Each is under its method's name: the screened hybrid HSE06; DD-r²SCAN, which is r²SCAN with a share of 1/ε∞ = 0.22 of unscreened exact exchange; the middle-range hybrid HISS; or plain r²SCAN, whose gap is too narrow. The cell has 144 sites, on r²SCAN's lattice, with one mean-value k-point and smooth cutoffs centred on 510 eV (HSE06 and HISS) and 540 eV (DD-r²SCAN and r²SCAN). Each charge's start came from a search of many sites, shapes and spins in r²SCAN and HSE06, on an earlier build. HSE06 relaxed those starts. To find two states that a downhill path joins, one charge's structure is then given the other charge and relaxed. Each method relaxed both states at those spins, and followed each along the line through the minima, with closed shells kept unpolarised. Lower electronic states were searched for at both minima's structures, and not at the other points. The points take a looser SCF tolerance than the default, which moved a test's energy by under 0.2 meV. Where the carrier leaves its orbital on the defect, the difference of the two curves is extended as a straight line. Levels have Kumagai and Oba's correction (Phys. Rev. B 89, 195205), and count from that method's own band edges. The ions beyond the cell are added, as a second vibration that a point charge displaces, to the relaxation energies, Huang–Rhys factors, light, barriers and cross-sections. Cross-sections follow Alkauskas, Yan and Van de Walle (Phys. Rev. B 90, 075202), on each method's anharmonic curves. All take HSE06's electron–phonon coupling with the bands within 26 meV of the edge, uncorrected for the cell's charge, and a point charge's Sommerfeld factor at HSE06's harmonic mean mass. That analysis is by our own code. There is no spin–orbit coupling, dispersion term, vibrational entropy or narrowing of the gap by vibrations.", "lab_check": {"result": "This kind missed most of the marks that were set before it was compared with measurements. Only its levels passed. The figures are HSE06's, mostly for Si, Ge and GaN, and no gate oxide or silicon nitride was checked.", "levels": "Passed in HSE06 and DD-r²SCAN, and missed in the other two. 55 of 57 were found, and missed by 0.13 eV on average (10% of the gap), and by up to 0.67. DD-r²SCAN's missed by 0.13, HISS's by 0.18 and r²SCAN's by 0.28. Differences within a host missed by 0.14 eV, which is 90% of their mean size, though those over 0.2 eV had the right sign in 93% of pairs. The only three in oxides (Ga₂O₃ and ZnO) were all about 0.4 eV too shallow (34 to 71% of their depth). HSE06's gaps of GaN and AlN are 8% too narrow, and the other hybrids' 5 to 16% too wide. Oxides' gaps may be further off.", "relaxation_energies": "Missed. 20 were too large by 0.17 eV on average (53% of the measured mean), as an offset and not a factor, and the other hybrids' were larger still. In GaN about 0.07 eV of that comes from how the measured ones are defined. Changes within a host were good to 28%, and those over 0.1 eV had the right sign in 96% of pairs. Ten phonon energies were 37% too low, largely as they leave out the ions beyond the cell.", "light": "Missed. All 16 energies were too low, by 0.45 eV on average (17%; DD-r²SCAN's missed by 12% and HISS's by 11%) and by up to 1.3 in ZnO, though changes over 0.2 eV within a host all had the right sign. Ten widths in GaN were within 11% on average, but their order was unreliable.", "cross_sections": "Missed badly. 30 of 44 got a value. The 16 that release under three times their relaxation energy were off by a median factor of 10, and by up to 10⁵. The other 14 were off by a median factor of about 6,000, and by up to 10¹⁰ or more, nearly all too low, as were all 7 at attractive centres.", "barriers": "Missed. The cross-sections' own had a value for only 11, which missed by 0.02 eV on average, or as much as their size. Of the 16 classical barriers on the curves, 8 were under 0.1 eV, and the rest were 0.12 to 2.3 eV. So a high barrier or a small cross-section here doesn't show that the real capture is slow."}, "known_error": "A random sample, of 69 levels of 25 defects, was repeated in HSE06 in a cell about twice as large, at one k-point. In gaps over 2 eV the levels moved by 0.3% of the gap on average, the relaxation energies by 1.5% of their mean and the barriers by 5% of theirs. In narrower gaps those were 1.3%, 7% and 27%, the last mostly in a few cases. Cross-sections typically moved under twofold, but at worst by over 10⁵ (in Ge). By the later, fuller set of those repeats, about one in nine distances between the minima, and one in seven Huang–Rhys factors, moved by 10% or more. Searching 26 crossings in all coordinates changed their barriers by about 20% of their mean, and lowered 5 by over 0.1 eV. In a small cell, VASP's HSE06 repeated 172 sums of the two relaxation energies to 0.3% of their mean in the wider gaps, and to 0.5% in the narrower. In one more it ended in another electronic state, and was 55% higher. A barrier that rests on an extended curve is rough. Searching 61 defects again, with three times the random moves, found a lower state at 7 of their 183 stable charges (4%).", "definitions": "Q is the mass-weighted distance along the straight line from the higher charge's minimum (x = 0) to the lower's (x = 1). A charge's relaxation energy is its energy at the other's structure above its own minimum. Its phonon energy is from the cell's curvature along Q about that minimum, and its Huang–Rhys factor counts the phonons in its relaxation. A barrier on the curves is the least classical energy at which the two states meet, with the carrier at its band's edge. Tunnelling or a crossing off the line can make a real activation energy far lower, and a repulsive centre's field adds to it. Marcus's is (released − λ)²/4λ, for the mean relaxation energy λ, where the two are within twofold. A capture is inverted if it releases more than the final charge's relaxation energy. Light's energies are vertical ones, between the level and that band's edge. They're given where they lie in the gap and both charges keep the carrier on the defect, and don't show that it glows. A width is at half height, for a Gaussian. It takes one vibration along the line for all those in the cell, and so is narrower than they would give wherever soft and stiff ones both take part. A cross-section is for direct capture by many phonons alone, into one final structure, and is the coefficient over √(3kT/m), with the density-of-states mass. It leaves out capture through excited or hydrogen-like states, other vibrations, Auger capture and light, so a real one can be far larger. The carrier is taken to be in its band, though many oxides trap holes by themselves. A host's atom between the sites, with an empty site beside it, has sometimes just swung aside by about 1 Å, with its bonds whole. A small v is a vacancy.", "notes_with_values_in_HSE06_unless_they_name_another_method": ["In this host HSE06 traps a hole with no defect, about 0.11 eV from its band's edge. So a defect binds one only by as much as its level is deeper than that.", "Some of these results are doubtful; see the notes after them."], "band_gap_eV": {"HSE06": 5.72, "DD-r²SCAN": 6.58, "HISS": 6.58, "r²SCAN": 4.59}, "level_above_valence_band_eV": {"HSE06": 4.39, "DD-r²SCAN": 4.74, "HISS": 4.92, "r²SCAN": 3.69}, "distance_between_the_minima_u½Å": {"HSE06": 5.42, "DD-r²SCAN": 5.34, "HISS": 5.24, "r²SCAN": 5.45}, "longest_move_of_an_atom_Å": {"HSE06": 0.42, "DD-r²SCAN": 0.41, "HISS": 0.41, "r²SCAN": 0.4}, "part_of_each_relaxation_energy_from_ions_beyond_the_cell_eV": 0.28, "states": [{"charge": 0, "net_spin_μB": 2, "structure_in_HSE06": "One S lies 0.67 Å from a 3-fold site of O, with 1 W at 2.28 Å, 3 Hf at 2.39 to 3.06 Å and 8 O at 2.64 to 3.02 Å. One W lies on a 7-fold site of Hf, with 6 O at 2.04 to 2.29 Å and 1 S at 2.28 Å. Those two atoms are 2.28 Å apart. Only an atom's twelve nearest neighbours are counted, and others may be as near as the last.", "relaxation_energy_eV": {"HSE06": 1.07, "DD-r²SCAN": 1.08, "HISS": 1.09, "r²SCAN": 1.05}, "phonon_energy_meV": {"HSE06": 23, "DD-r²SCAN": 22, "HISS": 23, "r²SCAN": 22}, "Huang_Rhys_factor": {"HSE06": 38.0, "DD-r²SCAN": 39.0, "HISS": 39.0, "r²SCAN": 38.0}}, {"charge": -1, "net_spin_μB": 3, "structure_in_HSE06": "One S lies 0.54 Å from a 3-fold site of O, with 1 W at 2.29 Å, 2 Hf at 2.40 to 2.50 Å and 8 O at 2.75 to 3.08 Å. One W lies 0.48 Å from a 7-fold site of Hf, with 5 O at 2.02 to 2.20 Å and 1 S at 2.29 Å. Those two atoms are 2.29 Å apart.", "relaxation_is_a_rough_one_from_an_extended_curve_in": "r²SCAN", "relaxation_energy_eV": {"HSE06": 1.69, "DD-r²SCAN": 1.76, "HISS": 1.83, "r²SCAN": 1.52}, "phonon_energy_meV": {"HSE06": 20, "DD-r²SCAN": 20, "HISS": 21, "r²SCAN": 19}, "Huang_Rhys_factor": {"HSE06": 76.0, "DD-r²SCAN": 77.0, "HISS": 78.0, "r²SCAN": 69.0}}], "electron_capture": {"reaction": "S_O–W_Hf(0) + e⁻ → S_O–W_Hf(-1)", "centre": "neutral", "energy_released_eV": {"HSE06": 1.33, "DD-r²SCAN": 1.84, "HISS": 1.65, "r²SCAN": 0.89}, "barrier_rests_on_an_extended_curve_in": "DD-r²SCAN and r²SCAN", "barrier_on_the_curves_eV": {"HSE06": 0.02, "DD-r²SCAN": 0.0, "HISS": 0.0, "r²SCAN": 0.07}, "Marcus's_barrier_eV": {"HSE06": 0.0, "DD-r²SCAN": 0.03, "HISS": 0.01, "r²SCAN": 0.03}, "emitted_light_eV": {"DD-r²SCAN": 0.08}, "absorbed_light_that_frees_the_carrier_eV": {"HSE06": 2.4, "DD-r²SCAN": 2.92, "HISS": 2.75, "r²SCAN": 1.94}, "direct_multiphonon_cross_section_at_300_K_cm²": {"HSE06": 6e-16, "DD-r²SCAN": 1.4e-15, "HISS": 1e-15, "r²SCAN": 9.8e-17}, "its_range_among_the_hybrids_in_decades": 0.4, "in_HSE06": {"coupling_eV_per_u½Å": 0.0048, "coupling_taken_at": "S_O–W_Hf(-1)", "Sommerfeld_factor_at_300_K": 1.0, "coefficient_at_300_K_cm³_per_s": 5.6e-09, "cross_section_cm²": {"150 K": 7.4e-16, "450 K": 5.1e-16}, "its_activation_energy_near_300_K_eV": -0.01}}, "hole_capture": {"reaction": "S_O–W_Hf(-1) + h⁺ → S_O–W_Hf(0)", "centre": "attractive", "energy_released_eV": {"HSE06": 4.39, "DD-r²SCAN": 4.74, "HISS": 4.92, "r²SCAN": 3.69}, "barrier_rests_on_an_extended_curve_in": "HSE06, DD-r²SCAN, HISS and r²SCAN", "barrier_on_the_curves_eV": {"HSE06": "over 2.5", "DD-r²SCAN": "over 2.5", "HISS": "over 2.5", "r²SCAN": "1.1 to 1.9, by where the extension begins"}, "Marcus's_barrier_eV": {"HSE06": 1.64, "DD-r²SCAN": 1.93, "HISS": 2.05, "r²SCAN": 1.13}, "emitted_light_eV": {"HSE06": 3.32, "DD-r²SCAN": 3.66, "HISS": 3.83, "r²SCAN": 2.65}, "its_width_at_0_K_eV": {"HSE06": 0.39, "HISS": 0.4}, "absorbed_light_that_frees_the_carrier_eV": {"DD-r²SCAN": 6.5}, "doubts_on_the_cross_section": "In HSE06 the capture releases over three times its relaxation energy, where one vibration gives far too little, and other routes usually take over. The coupling along the line is very weak, as it is where symmetry forbids it, so other vibrations, or a band just past the edge, may carry the capture. An attractive centre often captures much faster through its hydrogen-like states.", "direct_multiphonon_cross_section_at_300_K_cm²": {"HSE06": "under 1e-24", "DD-r²SCAN": "under 1e-24", "HISS": "under 1e-24"}, "in_HSE06": {"coupling_eV_per_u½Å": 0.0003, "coupling_taken_at": "S_O–W_Hf(-1)", "Sommerfeld_factor_at_300_K": 15.0}}, "agreement_between_methods": {"the_level_lies": {"in the gap's upper half": "HSE06, DD-r²SCAN, HISS and r²SCAN"}, "the_lower_barrier_on_the_curves_is": {"the electron's": "HSE06, DD-r²SCAN and HISS"}, "the_electron's_capture_is": {"not inverted": "HSE06, HISS and r²SCAN", "inverted": "DD-r²SCAN"}, "the_hole's_capture_is": {"inverted": "HSE06, DD-r²SCAN, HISS and r²SCAN"}, "range_of_λ_among_the_hybrids_as_percent_of_its_mean": 6}, "atoms_in_HSE06": {"orbital_that_takes_the_carrier": "By Löwdin's projections at x = 0.5 and one k-point, which can make like atoms differ, it has 72% on W1 (mostly d) and 5% on O6 (mostly p), and 1% on the half of the atoms that is furthest from the defect.", "bonds_and_near_distances_that_change_most_Å_from_0_to_-1": ["O6–W1 2.287 → 2.998", "Hf5–S1 3.469 → 3.612", "Hf2–O6 2.252 → 2.110", "Hf4–O6 2.233 → 2.109", "Hf3–S1 3.056 → 3.168", "O2–W1 2.075 → 2.182"], "columns": "atom | place at x = 0, in Å from the defect's middle | move to x = 1, in Å | moments at x = 0 and 1, in μB | Bader charges likewise", "nearest_atoms": ["S1 | 0.54 0.99 -0.15 | -0.03 -0.14 -0.11 | 0.08 0.10 | -1.08 -1.15", "W1 | -0.54 -0.99 0.15 | 0.11 -0.14 0.24 | 1.47 2.19 | 2.35 1.95", "O1 | 1.25 -1.96 0.33 | 0.14 -0.06 0.06 | 0.06 0.09 | -1.32 -1.33", "O2 | -1.02 -2.36 -1.34 | -0.05 0.07 -0.01 | 0.06 0.06 | -1.37 -1.40", "O3 | 0.16 -0.47 2.06 | 0.09 0.06 0.16 | 0.02 0.06 | -1.32 -1.33", "O4 | -1.52 -2.49 1.26 | -0.09 -0.08 0.07 | 0.05 0.08 | -1.37 -1.39", "O5 | -2.03 0.22 1.02 | -0.01 -0.01 0.01 | 0.04 0.05 | -1.36 -1.40", "O6 | -1.52 0.13 -1.58 | -0.15 0.25 -0.29 | 0.02 0.03 | -1.37 -1.37", "Hf1 | 2.76 1.85 -0.39 | -0.07 -0.01 0.00 | 0.02 0.03 | 2.67 2.67", "Hf2 | 0.06 1.36 -2.60 | -0.04 -0.01 -0.06 | 0.01 0.03 | 2.70 2.69", "O7 | 1.53 3.46 0.23 | -0.04 -0.03 0.02 | 0.00 0.00 | -1.35 -1.36", "Hf3 | -0.78 1.29 2.59 | -0.01 0.00 0.01 | 0.02 0.03 | 2.76 2.76", "Hf4 | -2.56 1.73 -0.41 | 0.05 -0.04 -0.03 | 0.01 0.02 | 2.78 2.78", "Hf5 | -0.33 4.35 0.01 | -0.01 0.00 -0.01 | 0.00 0.00 | 2.77 2.77"]}, "curves_in_HSE06": {"columns": "x | Q in u½Å | the cell's energy in eV above its own minimum, of S_O–W_Hf(0) | of S_O–W_Hf(-1). Brackets mark a point that the curve leaves out, as one charge's electrons are changing their state there or before it, and a dash one that wasn't obtained.", "points": ["-0.80 | -4.35 | 2.681 | –", "-0.65 | -3.53 | 1.465 | –", "-0.48 | -2.58 | 0.640 | –", "-0.34 | -1.83 | 0.278 | (1.691)", "0.00 | 0.00 | 0.000 | 1.410", "0.25 | 1.35 | 0.086 | 0.792", "0.50 | 2.71 | 0.281 | 0.347", "0.75 | 4.06 | 0.527 | 0.086", "1.00 | 5.42 | 0.786 | 0.000", "1.32 | 7.16 | 1.214 | 0.134", "1.68 | 9.10 | (1.957) | 0.593", "2.05 | 11.10 | – | 1.396", "2.44 | 13.22 | – | 2.599"]}, "repeats": {"HSE06_in_96_sites_at_one_k_point": {"note": "A relaxation energy is a rough one, from an extended curve.", "level_above_valence_band_eV": 4.41, "distance_u½Å": 5.35, "relaxation_energies_eV": [1.06, 1.68], "barriers_eV": {"electron": 0.02, "hole": "not found, as the level stops moving"}}}, "host_crystal": {"primitive_cell_Å": ["5.1136 0.0000 -0.0068", "0.0000 5.1816 0.0000", "-0.8647 0.0000 5.2237"], "supercell_matrix": [[-1, 2, -1], [1, 2, 1], [2, -1, -1]], "nearest_image_Å": 12.4, "means_over_directions_in_r²SCAN": {"optical_permittivity": 4.55, "static_permittivity": 17.6, "mean_longitudinal_optical_phonon_meV": 83}, "masses_of_one_band_and_valley_in_HSE06": {"electron": {"density_of_states": 1.6, "harmonic_mean": 1.3}, "hole": {"density_of_states": 3.1, "harmonic_mean": 2.7}}}, "notes_on_the_results": {"notes_with_values_in_HSE06_unless_they_name_another_method": ["This S_O–W_Hf(0) lies 0.11 eV above the lowest that was found at that charge, and so is metastable. The level between the two charges' lowest states is at 4.50 eV from the valence band's edge.", "At the other charge's structure S_O–W_Hf(-1) has a lower electronic state than the one whose values are given: by 0.27 eV in HISS (net spin 1 μB).", "In DD-r²SCAN and r²SCAN the carrier changes its orbital on the defect between the minima. The curves keep to one orbital, so barriers beyond that change are less sure."]}, "run_times": ["HSE06 relaxation and search for lower electronic states in our DFT code, 4 runs (144 atoms): 37 to 65 s each on one H100.", "HSE06 in our DFT code: both charges' relaxations, the points of both curves, and the searches for lower electronic states, 2 runs (96 to 144 atoms): 215 to 382 s each on one H100.", "HSE06 relaxation of the perfect supercell, and band edges in the primitive cell, in our DFT code, 2 runs (96 to 144 atoms): 12 to 19 s each on one H200.", "HSE06 electron–phonon couplings with the band edges in our DFT code (144 atoms): 116 s on one H100.", "DD-r²SCAN in our DFT code: both charges' relaxations, the points of both curves, and the searches for lower electronic states (144 atoms): 379 s on one H100.", "DD-r²SCAN relaxation of the perfect supercell, and band edges in the primitive cell, in our DFT code (144 atoms): 17 s on one H200.", "HISS in our DFT code: both charges' relaxations, the points of both curves, and the searches for lower electronic states (144 atoms): 439 s on one H100.", "HISS relaxation of the perfect supercell, and band edges in the primitive cell, in our DFT code (144 atoms): 49 s on one H200.", "r²SCAN in our DFT code: both charges' relaxations, the points of both curves, and the searches for lower electronic states (144 atoms): 1,577 s on 32 vCPUs (Intel Xeon 6975P-C).", "r²SCAN relaxation of the perfect supercell, and band edges in the primitive cell, in our DFT code (144 atoms): 20 s on 32 vCPUs (AMD EPYC)."]}